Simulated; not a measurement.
{"formula": "LaScO3", "space_group": "Pnma", "property": "point defect", "of": {"defect": "Mg on La's site"}, "method": {"name": "HSE06 supercell at one k-point, with the atoms held where r²SCAN left them after a search in PBEsol, and corrected for its size", "program": "VASP 6.6.1, with our DFT code for the band gap and the permittivities, and pydefect 0.10.1 for the correction", "known_error": "Only two deep acceptors' levels were checked, which were 0.06 and 0.13 eV deeper than measured; it binds localised holes less deeply than our study in r²SCAN, by up to 2 eV in the widest gaps."}, "notes": ["Charges from +1 to −1 were calculated, in a supercell of 80 atoms whose images lie 11.4 Å apart. There, at one mean-value k-point, away from Γ, VASP relaxed seven defect structures with PBEsol, and then, with r²SCAN, the best at each charge that the defect held. A relaxation stops, often at its first step in the second functional, once it is predicted to gain under 4 meV more in the first or 8 meV in the second, and that gain is counted. One that runs out of steps may have up to 50 meV left. The size correction (after Kumagai and Oba) uses a static permittivity of 29 to 31 by axis.", "The remaining notes are on the crystal's structure and ground state.", "The gap in r²SCAN is typically 20 to 30% too narrow, by our tests."], "caution": "Some of these results are doubtful; see the notes after them.", "structure": {"cell": {"a": 5.796, "b": 8.097, "c": 5.678}, "sites": [["La", "4c", 0.0438, 0.25, 0.4891], ["Sc", "4a", 0, 0, 0], ["O", "4c", 0.4679, 0.25, 0.598], ["O", "8d", 0.2042, 0.5522, 0.7043]], "relaxed_in": "r²SCAN", "starting_structure": "a measured one from the Crystallography Open Database"}, "values": {"host_band_gap_eV": 5.85, "stable_charges": [1, -1], "further_charges_may_be_stable": true, "transition_levels": [{"charges": "+1/-1", "above_valence_band_eV": 0.66, "below_conduction_band_eV": 5.19}]}, "ground_state": {"method": "r²SCAN", "program": "our DFT code", "energy_above_hull_meV_per_atom": 0, "magnetic_order": "none"}, "notes_on_the_results": {"notes": ["VASP then ran HSE06 on three of the defect's structures and on the perfect cell, with the atoms held. Those are the states that were stable in r²SCAN or might become so, and the hybrid hasn't tested any other charge. The valence-band top is the perfect cell's highest level, moved by r²SCAN's step from its k-point to the true top, and the gap of 5.8 eV is HSE06's by our DFT code.", "As the Fermi level rises through the gap, the defect's charge goes from +1 to −1. (+1/−1) lies 0.66 eV above the valence-band top and 5.19 eV below the conduction-band bottom. It takes more than one electron at once, but there the charge 0 lies 0.07 eV higher, so near that a negative U isn't shown.", "Counting from the valence-band top, the study from r²SCAN's energies, in the same gap, has (+1/0) unsettled at 0.35 eV; (0/−1) at 0.75 eV. That study's energy at a charge of 0 isn't plain r²SCAN's, whose self-interaction tends to spread a carrier. The trapped hole's energy is taken from its orbital, as calculated in the same structure without that carrier.", "At a charge of −1, it has 4 O at 2.00 to 2.14 Å, where La had 8 O at 2.39 to 2.89 Å (of which 5 O are now 3.46 to 3.78 Å away), and lies 1.1 Å off the site. At a charge of +1, it has 6 O at 2.02 to 2.80 Å, where La had 8 O at 2.39 to 2.89 Å (of which 2 O are now 3.30 to 3.53 Å away), and lies 0.6 Å off the site, and one O atom has moved 1.4 Å off its site.", "At a charge of +1, HSE06 leaves a force of 0.7 eV/Å, net of any in the perfect cell, on an atom, so that state might gain up to some tenths of an eV by relaxing. With self-interaction taken out, the study in r²SCAN traps a hole 0.75 eV from the valence-band top, at a charge of 0. Methods can differ by half an eV or more on such a carrier, even on one structure.", "Much of the conduction-band bottom lies on La, whose 4f levels r²SCAN misplaces, so the defect's levels are less sure than usual.", "Places off the site weren't searched at a charge of −1, and so small an ion may lie lower at one. This Mg has no valence electron left to give once the defect's charge is −1, so at +1 the further holes are on the host's atoms, some of which may have formed a new bond. Only the nearest neighbours are listed, so longer bonds may be left out.", "HSE06 often makes so wide a gap too narrow, by a few tenths of an eV or, in the widest, by over 2 eV, so levels may lie further from one edge or both than is given, and one just inside the true gap may be missed."]}, "run_times": {"this_property": ["Our DFT code, r²SCAN single point (20 atoms, 36 k-points): 10 s on 4 vCPUs (AMD EPYC).", "Our DFT code, HSE06 single point with band energies (20 atoms, 24 k-points, bands at 4 k-points): 71 s on 16 vCPUs (AMD EPYC).", "Our DFT code, r²SCAN single point with band energies (20 atoms, 90 k-points, bands at 4 k-points): 12 s on 4 vCPUs (AMD EPYC).", "Our DFT code, r²SCAN DFPT Γ-point phonons, permittivity and Born charges with their ground state (20 atoms, 36 k-points, further k-points of its own for the field's response): 31 s on 16 vCPUs (AMD EPYC).", "pydefect, finite-size charge corrections, 18 runs: 2 to 4 s each on 4 vCPUs, summing to 54 s.", "Its runs, timed or not, include those on the perfect crystal, and the semilocal search for the defect's structures."]}}